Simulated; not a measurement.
{"material": "amorphous GeS₂", "nominal_atomic_percent": {"Ge": 33.33, "S": 66.67}, "how_its_cells_were_made": "A learned potential (a NEP) cooled 6 melts of about 99 atoms (starting temperature 1200 K) at 0.7 K/ps, under 0.3 GPa, and another, PET-MAD, annealed them. VASP, in r²SCAN+rVV10 without spin, then relaxed each glass's atoms and volume at 0 K. The melts were cooled under a load, which was chosen to bring six trial glasses near their measured densities. So fast a quench leaves more disorder than a real glass has, and the composition may really crystallise or unmix.", "cell": "Number 1 of 6. One cell's values scatter about the glass's.", "atoms_in_the_cell": {"Ge": 33, "S": 66}, "structure": {"method": "A learned potential's quench, last relaxed in r²SCAN+rVV10 by our DFT code.", "cubic_cell_side_angstrom": 14.119, "positions_angstrom": {"Ge": [[0.97, 13.28, 9.95], [11.66, 7.24, 2.62], [10.98, 2.66, 7.81], [7.6, 0.07, 5.42], [10.6, 14.08, 0.34], [9.99, 8.82, 5.63], [4.23, 7.77, 7.51], [3.43, 6.95, 10.86], [10.13, 13.34, 11.2], [11.69, 6.11, 13.53], [8.9, 0.03, 8.74], [13.25, 10.04, 5.62], [3.14, 13.16, 2.41], [4.1, 3.95, 12.44], [12.12, 8.24, 8.42], [2.88, 1.04, 9.13], [12.55, 11.02, 11.27], [14.11, 4.67, 3.41], [6.19, 2.09, 4.01], [1.92, 2.4, 1.27], [11.53, 4.94, 10.26], [4.9, 3.77, 9.07], [8.29, 0.26, 2.11], [13.95, 13.73, 1.61], [5.43, 5.03, 5.82], [5.74, 9.51, 11.87], [12.5, 3.27, 5.41], [6.78, 5.98, 11.7], [5.59, 12.83, 13.54], [12.58, 8.71, 13.82], [0.78, 12.19, 4.57], [6.48, 8.36, 5.85], [3.99, 12.09, 10.42]], "S": [[13.77, 6.87, 3.3], [13.88, 10.17, 12.84], [5.69, 5.19, 13.46], [6.65, 10.63, 13.46], [13.76, 6.83, 13.89], [3.61, 2.34, 13.87], [2.34, 5.16, 11.69], [10.23, 7.02, 4.33], [3.52, 5.83, 6.63], [13.68, 13.92, 3.81], [5.23, 2.63, 10.95], [2.95, 12.48, 4.55], [10.69, 5.67, 1.34], [7.99, 12.9, 7.17], [1.99, 0.78, 11.14], [8.0, 9.79, 5.19], [10.85, 7.96, 12.6], [0.01, 1.55, 0.5], [2.98, 3.09, 8.24], [9.4, 5.46, 9.66], [11.0, 4.5, 6.56], [1.62, 4.52, 1.87], [6.5, 1.57, 1.86], [12.0, 1.31, 6.36], [4.39, 9.22, 5.8], [0.3, 10.16, 3.74], [1.49, 12.36, 1.12], [12.94, 6.59, 9.71], [9.96, 8.19, 7.81], [11.66, 4.26, 12.37], [8.23, 2.2, 4.97], [8.37, 12.93, 3.78], [2.63, 8.06, 9.07], [8.89, 2.22, 8.45], [5.24, 5.94, 9.93], [7.48, 8.03, 11.54], [6.43, 7.78, 7.99], [12.32, 2.98, 9.54], [7.97, 13.62, 10.69], [4.77, 3.79, 4.08], [4.68, 13.81, 9.06], [12.23, 12.62, 0.74], [3.9, 8.32, 12.51], [5.42, 0.43, 5.26], [6.47, 3.9, 7.49], [8.32, 4.47, 11.13], [11.13, 10.64, 5.23], [1.1, 0.28, 7.99], [10.82, 0.92, 12.47], [10.43, 11.25, 11.96], [0.5, 4.02, 5.51], [2.01, 11.35, 9.66], [13.43, 8.05, 6.61], [3.58, 12.15, 12.56], [13.32, 13.11, 11.23], [11.72, 9.27, 1.71], [4.95, 12.24, 1.69], [5.51, 10.53, 9.88], [0.03, 11.8, 6.63], [8.68, 12.97, 0.42], [6.77, 6.44, 4.74], [10.17, 1.46, 1.92], [12.29, 3.42, 3.21], [10.99, 13.52, 9.15], [12.87, 10.21, 9.21], [2.85, 1.25, 2.9]]}}, "density": {"method": "The volume that VASP's r²SCAN+rVV10 gave after the learned potential's quench.", "known_error": "It was about 4% under the measured density in 32 chalcogenide glasses and films.", "g_per_cm3": 2.66}, "thermal_conductivity": {"method": "Calculated by the harmonic theory of Allen and Feldman, in r²SCAN+rVV10 without spin, by our plane-wave PAW DFT code. That relaxed the cell's atoms again at its volume, to 0.003 eV/Å, and found its force constants by perturbation theory, at 300 eV and Γ. They were interpolated to 4×4×4 wavevectors, with the long-ranged forces of the Born charges. A mode's diffusivity sums its couplings to the others by the heat flux, and we gave that sum's delta function a Gaussian's standard deviation of 0.64 meV, which is four spacings of the lower half of the modes. The modes have Bose–Einstein statistics, and the structure is frozen at every temperature. Anharmonicity, the long free paths of sound waves, any electrons' heat and a film's interfaces are left out.", "known_error": "It usually reads low, and it failed its check on changes. For about 35 chalcogenide glasses and films at room temperature, it gave a median of about 0.75 of the measured value, and 0.6 to 1.15 for eight in ten. Most bulk selenides read about 0.7, as did Ge₂Sb₂Te₅, the best-measured film, while one laboratory's films and two Te-rich glasses mostly read high. It followed the changes among bulk Ge–Ga–Se glasses, but among like tellurides it did worse than assuming none. Other temperatures are unchecked, and many such glasses soften or crystallise below 600 K.", "at_300_k_w_per_m_k": 0.22, "along_x_y_and_z_at_300_k_w_per_m_k": [0.173, 0.22, 0.266], "by_temperature_w_per_m_k": {"100 K": 0.168, "150 K": 0.192, "200 K": 0.206, "250 K": 0.214, "300 K": 0.22, "400 K": 0.226, "500 K": 0.229, "600 K": 0.231}}, "dielectric_response": {"method": "Perturbation theory in r²SCAN+rVV10 by our DFT code, on one shifted k-point, with the ions' part from the harmonic modes at Γ. One soft mode can dominate that part in a cell.", "known_error": "These weren't checked against measurements, and defect levels in a quenched cell's gap can inflate them. In 99 chalcogenide cells the electronic constant was a median 6% above that of a method in VASP, and the static one 9%.", "electronic_dielectric_constant": 4.44, "static_dielectric_constant": 6.17, "mean_born_charges_e": {"Ge": 2.53, "S": -1.27}}, "run_times": ["r²SCAN+rVV10 relaxation, perturbation theory with a field and Allen–Feldman sums in our DFT code (99 atoms): 614 s on 16 vCPUs (AMD EPYC)."]}